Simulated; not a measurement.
{"material": "W(110) on CaO(110) (rock salt structure)", "family": "metal films on oxides and halides", "design": {"metal": "W(110)", "substrate": "CaO(110)"}, "interface": "W(110) on CaO(110) (rock salt structure)", "metal_structure": "bcc", "model": "A clean film on a clean face, at 0 K. It is strained to a common cell with at least six of its atoms to a layer, and never to a smaller one or a multiple of that, even where the two lattices match, so it usually meets the face at many different sites. The work of adhesion is the work to part them, or twice the metal's surface energy if that is less. The contact angle follows from it by the Young–Dupré equation.", "method": "r²SCAN+rVV10 with PAW at 450 eV, in the DFT code. The learned potential PET-MAD searched for the face's reconstruction and the film's placing, and DFT relaxed the lowest that it found, with the ceramic's lower half held and the film's outer layers rigid. There is no dipole correction. Each material's crystal and surface energy, and an insulator's band edges, were calculated once beforehand, and aren't among this design's timed runs.", "check_against_measurements": {"summary": "The work of adhesion was compared with published wetting, mostly read at second hand (Harding 1970, Ogino 1973, Li 1992, Gladkikh 2015, and others). Nearly all is of liquid drops, whose works were divided by 0.78, the median ratio of the liquids' measured tensions to the calculated surface energies. On 46 pairs, changes were 0.73 J/m² off, against 0.84 for predicting none, but changes of substrate alone were no better than predicting none, and Fe, Co and Ni on silica came out about 1 J/m² too low. So the least change is supported only for a change of metal. A single contact angle, fitted to all pairs, does better, at 0.60. Pairs that reacted in the laboratory were left out, though some are allowed here, such as Ti on MgO. The angle was not scored, and the height and the barrier are unchecked. Three pairs that were found later, on Y₂O₃ and BaTiO₃, were missed by 0.4 to 0.6 J/m², and leave those figures nearly as they are. Only 16 of the listed crystals were compared, so the rest are unchecked, as are films of Sb, Bi and compounds.", "properties": {"work of adhesion": {"bar": "missed, with an error in a change of 0.73 J/m² where at most 0.45 was allowed, and 73% of signs right where 80% were needed", "least_change_taken_as_resolved": "0.8 J/m²"}}, "failed": {"a work of adhesion's change between two substrates": "an error in a change of 0.68 J/m², against a bar of 0.45 and 0.60 for predicting no change"}}, "work_of_adhesion_J_per_m2": 1.62, "work_to_part_J_per_m2": 1.62, "work_to_part_before_sides_relax_J_per_m2": 2.92, "work_to_part_by_PET_MAD_J_per_m2": 1.33, "contact_angle_degrees": 126, "metal_surface_energy_J_per_m2": 3.91, "ceramic_surface_energy_mean_of_both_faces_J_per_m2": 1.89, "first_layer_above_highest_ceramic_atom_angstrom": 2.28, "first_layer_to_nearest_ceramic_atom": {"W–Ca": {"least_angstrom": 2.81, "mean_angstrom": 3.12}, "W–O": {"least_angstrom": 1.99, "mean_angstrom": 2.95}}, "area_angstrom2": 64.6, "film_principal_strains": [0.008, 0.008], "angle_as_laid_between_film_shortest_in_plane_bond_and_face_shortest_repeat_degrees": 35.3, "k_mesh": [3, 3, 1], "electron_barrier_with_HSE06_edges_eV": 1.43, "ceramic_HSE06_gap_on_its_mesh_eV": 5.31, "barrier_range_over_the_middle_atoms_eV": 0.8, "barrier_definition": "The bulk's HSE06 conduction edge, lined up on the electrostatic potential at the slab's middle atoms, less the slab's r²SCAN+rVV10 Fermi level. The range is the span of those atoms' line-ups. That span is between single sites of a thin, relaxed slab, and isn't the mean's error. In 101 test designs the innermost atoms alone moved the mean by at most about 0.25 eV.", "bulk_HSE06_and_r2SCAN_edges_seconds_on_16_CPUs": 8, "structure_relaxed_by_PET_MAD": {"cell_angstrom": [[6.76, 4.78, 0.0], [-6.76, 4.78, 0.0], [0.0, 0.0, 26.947]], "elements": ["Ca", "Ca", "Ca", "Ca", "O", "O", "O", "O", "Ca", "Ca", "Ca", "Ca", "O", "O", "O", "O", "Ca", "Ca", "Ca", "Ca", "O", "O", "O", "O", "Ca", "Ca", "Ca", "Ca", "O", "O", "O", "O", "Ca", "Ca", "Ca", "Ca", "O", "O", "O", "O", "W", "W", "W", "W", "W", "W", "W", "W", "W", "W", "W", "W", "W", "W", "W", "W", "W", "W", "W", "W", "W", "W", "W", "W", "W", "W", "W", "W", "W", "W", "W", "W", "W", "W", "W", "W"], "positions_angstrom": [[-1.693, 7.17, 5.5], [1.687, 2.391, 5.5], [1.687, 7.17, 5.5], [-1.693, 2.391, 5.5], [-1.689, 4.779, 5.531], [-5.069, 4.779, 5.531], [1.691, 4.779, 5.531], [5.071, 4.779, 5.531], [-3.379, 4.778, 7.042], [0.001, 9.558, 7.042], [0.001, 4.778, 7.042], [3.381, 4.778, 7.042], [3.379, 2.39, 7.043], [-0.001, 2.39, 7.043], [-0.001, 7.17, 7.043], [3.379, 7.17, 7.043], [-1.69, 7.17, 8.796], [1.69, 2.39, 8.796], [1.69, 7.17, 8.796], [-1.69, 2.39, 8.796], [-1.69, 4.78, 8.796], [-5.07, 4.78, 8.796], [1.69, 4.78, 8.796], [5.07, 4.78, 8.796], [-3.418, 4.788, 10.511], [-6.739, 4.775, 10.457], [-0.033, 4.78, 10.427], [3.434, 4.772, 10.43], [3.338, 2.363, 10.487], [0.029, 2.478, 10.527], [0.013, 7.088, 10.498], [3.361, 7.219, 10.468], [-1.689, 7.421, 12.099], [1.66, 2.312, 12.184], [1.734, 7.004, 12.116], [-1.729, 2.328, 12.131], [-2.079, 5.025, 12.4], [-5.277, 4.528, 12.403], [2.203, 4.686, 12.419], [5.138, 4.902, 11.832], [-6.294, 11.121, 14.876], [-5.404, 13.855, 14.379], [-4.079, 9.512, 14.318], [-3.235, 12.149, 14.856], [-2.318, 14.726, 14.328], [-8.452, 12.737, 14.944], [-0.979, 10.557, 14.844], [-0.135, 13.161, 14.875], [2.181, 11.594, 14.952], [-7.69, 10.557, 16.992], [-6.946, 13.232, 17.006], [-5.439, 8.977, 16.988], [-4.697, 11.634, 16.953], [-3.939, 14.272, 16.965], [-3.179, 7.384, 17.009], [-2.437, 10.057, 17.002], [-1.704, 12.726, 16.972], [0.574, 11.053, 16.99], [-6.195, 11.099, 19.211], [-5.444, 13.754, 19.211], [-3.942, 9.506, 19.211], [-3.191, 12.161, 19.211], [-2.44, 14.816, 19.211], [-8.448, 12.692, 19.211], [-0.938, 10.568, 19.211], [-0.187, 13.223, 19.211], [2.066, 11.63, 19.211], [-7.697, 10.568, 21.447], [-6.946, 13.223, 21.447], [-5.444, 8.975, 21.447], [-4.693, 11.63, 21.447], [-3.942, 14.285, 21.447], [-3.191, 7.381, 21.447], [-2.44, 10.037, 21.447], [-1.689, 12.692, 21.447], [0.564, 11.099, 21.447]]}, "structure_relaxed_by_DFT": {"cell_angstrom": [[6.76, 4.78, 0.0], [-6.76, 4.78, 0.0], [0.0, 0.0, 26.947]], "elements": ["Ca", "Ca", "Ca", "Ca", "O", "O", "O", "O", "Ca", "Ca", "Ca", "Ca", "O", "O", "O", "O", "Ca", "Ca", "Ca", "Ca", "O", "O", "O", "O", "Ca", "Ca", "Ca", "Ca", "O", "O", "O", "O", "Ca", "Ca", "Ca", "Ca", "O", "O", "O", "O", "W", "W", "W", "W", "W", "W", "W", "W", "W", "W", "W", "W", "W", "W", "W", "W", "W", "W", "W", "W", "W", "W", "W", "W", "W", "W", "W", "W", "W", "W", "W", "W", "W", "W", "W", "W"], "positions_angstrom": [[-1.693, 7.17, 5.5], [1.687, 2.391, 5.5], [1.687, 7.17, 5.5], [-1.693, 2.391, 5.5], [-1.689, 4.779, 5.531], [-5.069, 4.779, 5.531], [1.691, 4.779, 5.531], [5.071, 4.779, 5.531], [-3.379, 4.778, 7.042], [0.001, 9.558, 7.042], [0.001, 4.778, 7.042], [3.381, 4.778, 7.042], [3.379, 2.39, 7.043], [-0.001, 2.39, 7.043], [-0.001, 7.17, 7.043], [3.379, 7.17, 7.043], [-1.69, 7.17, 8.796], [1.69, 2.39, 8.796], [1.69, 7.17, 8.796], [-1.69, 2.39, 8.796], [-1.69, 4.78, 8.796], [-5.07, 4.78, 8.796], [1.69, 4.78, 8.796], [5.07, 4.78, 8.796], [-3.423, 4.785, 10.526], [-6.733, 4.784, 10.479], [-0.038, 4.786, 10.468], [3.428, 4.78, 10.435], [3.354, 2.368, 10.458], [0.034, 2.474, 10.496], [0.012, 7.095, 10.462], [3.362, 7.216, 10.434], [-1.67, 7.415, 12.06], [1.695, 2.331, 12.128], [1.739, 7.024, 12.083], [-1.741, 2.348, 12.092], [-2.022, 5.006, 12.354], [-5.282, 4.525, 12.351], [2.156, 4.7, 12.385], [5.124, 4.92, 11.837], [-6.274, 11.106, 14.832], [-5.399, 13.825, 14.38], [-4.076, 9.51, 14.318], [-3.234, 12.146, 14.819], [-2.343, 14.719, 14.317], [-8.493, 12.68, 14.874], [-1.003, 10.518, 14.762], [-0.168, 13.167, 14.816], [2.136, 11.582, 14.882], [-7.719, 10.541, 16.918], [-6.948, 13.213, 16.924], [-5.45, 8.96, 16.915], [-4.713, 11.61, 16.89], [-3.953, 14.259, 16.905], [-3.2, 7.362, 16.929], [-2.455, 10.018, 16.922], [-1.704, 12.705, 16.896], [0.545, 11.028, 16.903], [-6.21, 11.078, 19.134], [-5.459, 13.734, 19.134], [-3.957, 9.485, 19.134], [-3.206, 12.14, 19.134], [-2.455, 14.796, 19.134], [-8.463, 12.672, 19.134], [-0.952, 10.547, 19.134], [-0.202, 13.203, 19.134], [2.052, 11.609, 19.134], [-7.712, 10.547, 21.369], [-6.961, 13.203, 21.369], [-5.459, 8.954, 21.369], [-4.708, 11.609, 21.369], [-3.957, 14.265, 21.369], [-3.206, 7.361, 21.369], [-2.455, 10.016, 21.369], [-1.704, 12.672, 21.369], [0.55, 11.078, 21.369]]}, "notes_on_the_results": {"warnings": ["The ceramic's highest atom, from which the height is taken, is one O that stands 0.31 Å higher than the top of the bare face. It needn't have risen alone."]}, "run_times": ["search of a film's placings with PET-MAD (76 atoms): 47 s on 16 vCPUs (Intel Xeon).", "r²SCAN+rVV10 relaxation of a slab, 5 runs (36 to 76 atoms): 27 to 316 s each on 16 vCPUs (AMD EPYC, Intel Xeon).", "r²SCAN+rVV10 levels of a slab (76 atoms): 34 s on 16 vCPUs (AMD EPYC)."]}